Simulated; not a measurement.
{"formula": "Cs3MoReO8", "space_group": "R3m", "property": "spin–orbit splittings at the band edges", "method": {"name": "r²SCAN with spin–orbit coupling", "program": "dft", "known_error": "In our tests on 11 semiconductors with no atom heavier than tellurium, r²SCAN's split-off energies were typically 5% under the measured ones (in Carrier and Wei, arXiv:cond-mat/0403409), while its gaps are usually too narrow, and its spin splittings have had only one test against measurement (Sakano et al., arXiv:1205.3005)."}, "notes": ["The bands, and so the gap, were made self-consistent with spin–orbit coupling, with no atom moved.", "Coordinates of k are in the reciprocal axes of the conventional cell.", "The remaining notes are on the crystal's structure and ground state.", "In a wide-gap oxide of Ti, V, Nb, Ta, Mo or W, the gap in r²SCAN is typically 0 to 15% below the measured edge of absorption, by our tests."], "values": {"r²SCAN_gap_without_the_coupling_eV": 3.58, "r²SCAN_gap_with_the_coupling_eV": 3.54, "valence_top_at": "near k = (0.28, 0.28, 1.5)", "conduction_bottom_at": "near k = (0.46, 0.08, 0.5)", "valence_spin_splitting_meV": 12, "conduction_spin_splitting_meV": 22, "conduction_spin_splitting_coefficient_α_eV_Å": 0.14}, "structure": {"cell": {"a": 6.449, "c": 23.338}, "sites": [["Cs", "3a", 0, 0, 0], ["Cs", "3a", 0, 0, 0.1913], ["Cs", "3a", 0, 0, 0.4013], ["Mo", "3a", 0, 0, 0.7902], ["Re", "3a", 0, 0, 0.6043], ["O", "3a", 0, 0, 0.5305], ["O", "3a", 0, 0, 0.866], ["O", "9b", 0.1491, 0.8509, 0.7642], ["O", "9b", 0.187, 0.813, 0.2955]], "relaxed_in": "r²SCAN", "starting_structure": "a guess, made by putting other elements into another crystal's structure, and relaxing or resizing it with learned potentials"}, "ground_state": {"method": "r²SCAN", "program": "dft", "energy_above_hull_meV_per_atom": 0, "magnetic_order": "none"}, "notes_on_the_results": {"notes": ["Without the coupling, neither edge is a threefold level that lies clear of the other bands, so no split-off energy is given.", "Spins at the valence edge: the band's two branches lie 12 meV apart. The edge is a valley away from the k-points at which time reversal makes them meet, so it has no linear coefficient.", "Spins at the conduction edge: the band's two branches lie 22 meV apart. The edge lies 0.081 Å⁻¹ from the zone-boundary point k = (0.5, 0, 0.5), where time reversal makes them meet, and 5.8 meV lower than the band there. Near that point they part by 2αk, with a linear coefficient α of 0.14 eV Å along [0 1 0], 0.06 roughly along [2 1 0], and next to nothing at right angles to both. The spins mix Rashba's pattern with Dresselhaus's. Their component along any one axis makes up at most 86% of their squared length, with each direction of k weighted by its splitting squared. The points that are equivalent to it, or nearly, have other axes, and over them all the share is 58%. Rashba's pattern makes up 21% of the spins' squared length, with the same weights."]}, "run_times": {"this_property": ["r²SCAN+SOC single point with band energies (13 atoms, 36 k-points, with a search for the band edges over many further k-points): 35 s on 16 vCPUs (Intel Xeon)."]}}